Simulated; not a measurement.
{"formula": "Ca3UO6", "space_group": "R-3", "property": "orbital make-up of the electronic states", "method": {"name": "r²SCAN, with Löwdin's projections of the states", "program": "our DFT code", "known_error": "In our tests on 61 crystals, our DFT code and VASP agreed within 0.05 eV on a centre and 1 point on a share nine times in ten, but another choice of orbitals often changes a share by 10 to 60% of itself, and typically moves a centre by 0.1 eV, or by 0.3 for an early metal's d and 0.7 for a metal's p."}, "notes": ["Our DFT code projects the states on free atoms' orbitals, made orthogonal by Löwdin's method, and our own script averages over energy, so counts and shares are approximate.", "A shell's centre is the mean energy of the middle 80% of its filled states, over all its element's atoms, and its marks are the means around their 10% and 90% points. Its count includes its share of the bonds, so a formally empty shell has one too.", "What a shell has below the lowest energy that is counted, as in the 2s bands of N, O and F, is left out, so its count can be short.", "Energies are from the valence-band top, and states are counted down to −12 eV. A shell may have gaps between its marks, so its centre is a mean and needn't be a level. Weight in a distant band can pull a mark far out, and the centre too.", "In reality the 5f states of U are much changed by spin–orbit coupling and by correlation, which are left out, so their figures are only a rough guide.", "The shares of the highest filled and the lowest empty state are means over any states that are degenerate with them. Those within 0.3 eV can differ, since a flatter band nearby can outweigh that state.", "The rest of the states lies in shells that aren't named, such as most elements' outer s, or in no orbital, as between the atoms. Most metals' empty p shells aren't projected on, so their neighbours' counts and shares take in part of that weight.", "The empty d shell of Ca is projected on for the shares, and not for the counts.", "The d shells of Ca and U are wide enough to take in part of the neighbours' states, so their weight in the filled states can be too high.", "The remaining notes are on the crystal's structure and ground state.", "Where empty 5f levels set the gap, that in r²SCAN can be far narrower than a hybrid functional's, and we haven't tested it against measurement.", "With spin–orbit coupling a gap in r²SCAN is usually too narrow, so it needn't be nearer the real one than the gap without."], "values": {"filled_shells": {"U 6d": {"electrons_per_atom": 1.8, "centre_eV": -2.83, "lower_mark_eV": -3.2, "upper_mark_eV": -2.2}, "U 5f": {"electrons_per_atom": 2.5, "centre_eV": -1.55, "lower_mark_eV": -2.2, "upper_mark_eV": -0.3}, "O 2p": {"electrons_per_atom": 4.9, "centre_eV": -1.62, "lower_mark_eV": -3.0, "upper_mark_eV": -0.4}}, "shares_within_0.3_eV_of_the_valence_band_top_percent": {"O 2p": 79, "U 5f": 9, "Ca 3d": 4, "the rest": 8}, "shares_within_0.3_eV_of_the_conduction_band_bottom_percent": {"U 5f": 98, "Ca 3d": 1, "O 2p": 1}, "shares_of_the_highest_filled_state_percent": {"O 2p": 78, "U 5f": 11, "Ca 3d": 2, "the rest": 9}, "shares_of_the_lowest_empty_state_percent": {"U 5f": 97, "Ca 3d": 2, "O 2p": 1}}, "structure": {"cell": {"a": 9.623, "c": 11.394}, "sites": [["Ca", "18f", 0.0385, 0.2673, 0.2109], ["U", "3a", 0, 0, 0], ["U", "3b", 0, 0, 0.5], ["O", "18f", 0.0261, 0.181, 0.8862], ["O", "18f", 0.0296, 0.1994, 0.4057]], "relaxed_in": "r²SCAN", "starting_structure": "a calculated one from the Materials Project"}, "ground_state": {"method": "r²SCAN", "program": "our DFT code", "energy_above_hull_meV_per_atom": 0, "magnetic_order": "none"}, "run_times": {"this_property": ["Our DFT code, r²SCAN single point with density of states, 2 runs (20 atoms, 4×4×4 k-mesh, 9×9×9 k-mesh for the density of states): 30 to 34 s each on 16 vCPUs (AMD EPYC).", "Of these, the runs added for the analysis of the shells (methods run: r²SCAN) used 9.1 vCPU-minutes.", "Of these, the runs added for the analysis of the band edges (methods run: r²SCAN) used 8.0 vCPU-minutes.", "A calculation may also rest on runs that weren't added for it."]}}